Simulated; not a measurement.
{"formula": "Tl2UO2F4", "space_group": "C2/m", "property": "Bader charges", "method": {"name": "r²SCAN+rVV10, with Bader's analysis of the density", "program": "our DFT code", "known_error": "In our tests on over 100 crystals, our DFT code's and VASP's mean charges of an element differed by 0.01 e in the median, and by about 0.3 e at most, in perchlorates, where our DFT code's match a calculation with all the electrons."}, "notes": ["A Bader charge is not an oxidation state: in a salt it's usually smaller, and in an alloy it also counts how the atoms share the space.", "Our own script averages the atoms' charges, and gives any maximum of the density on a bond between two like atoms of a non-metal or metalloid to those atoms.", "The values leave out spin–orbit coupling.", "The remaining notes are on the crystal's structure and ground state.", "Where empty 5f levels set the gap, that in r²SCAN+rVV10 can be far narrower than a hybrid functional's, and we haven't tested it against measurement.", "With spin–orbit coupling a gap in r²SCAN+rVV10 is usually too narrow, so it needn't be nearer the real one than the gap without."], "structure": {"cell": {"a": 10.413, "b": 6.322, "c": 4.732, "beta": 92.18}, "sites": [["Tl", "4i", 0.3363, 0, 0.6702], ["U", "2a", 0, 0, 0], ["O", "4i", 0.14, 0, 0.2416], ["F", "8j", 0.0896, 0.2565, 0.7644]], "relaxed_in": "r²SCAN+rVV10", "starting_structure": "a calculated one, made by putting other elements into a structure from the Materials Project or the Crystallography Open Database and relaxing it with the learned potential PET-OMat"}, "values": {"mean_charges_e": {"Tl": 0.89, "U": 3.14, "O": -0.97, "F": -0.74}, "mean_basin_volumes_Å3": {"Tl": 26.7, "U": 14.5, "O": 15.2, "F": 14.3}}, "ground_state": {"method": "r²SCAN+rVV10", "program": "our DFT code", "energy_above_hull_meV_per_atom": 0, "magnetic_order": "none"}, "run_times": {"this_property": ["Our DFT code, r²SCAN+rVV10 single point with Bader charges (9 atoms, 252 k-points): 25 s on 4 vCPUs (Intel Xeon)."]}}